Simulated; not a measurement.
{"formula": "Tb5Tl3", "space_group": "P6_3/mcm", "property": "relaxed structure and formation energy", "method": {"name": "r²SCAN", "program": "our DFT code", "known_error": "On compounds of trivalent lanthanides with 4f in the core in our tests, it missed measured volumes by 1.5% and five formation enthalpies by 0.1 eV per atom on average. Its competing phases and elements may have used one too. Put on one zero, their energies agreed within 0.13 meV per atom in nine of ten, but about one magnetic run in fifty ended in another state."}, "notes": ["A learned potential took the relaxation's first steps, and DFT finished it. No distortion of lower symmetry was looked for, except any that an order of spins or orbitals brings, so the crystal may be unstable against one.", "The values with spin–orbit coupling rest on a further run, with no atom moved. All the others leave it out. In our tests on six compounds, our DFT code and VASP differed by 0.01 eV per atom on average in the coupling's effect on the formation energy. The coupling's change in the states at the Fermi level is from a coarse mesh of k-points, which in our tests left it up to 0.06 per eV per atom off.", "The hull is built from a list of measured and predicted phases of these elements, in the same method. Most of those were relaxed by a learned potential and then loosely by DFT, which in a few left the potential's cell as it was.", "The states at the Fermi level are averaged over about 0.1 eV.", "A label such as Tb1 counts that element's sites, in the structure's order.", "A real form can lie above another if it is made at high pressure or temperature. DFT can also misrank two forms, as r²SCAN puts rutile above anatase, and hcp Co above bcc.", "Tb is calculated as trivalent, with its 4f electrons held in the core, so their moment and levels are left out. Its PAW file is pslibrary's, regenerated with an added f projector that was set by agreement with VASP.", "Its values with spin–orbit coupling are our DFT code's without it, plus the changes that VASP finds in r²SCAN, since our DFT code can't add it with our PAW files that hold 4f electrons in the core."], "values": {"formation_energy_eV_per_atom": -0.437, "energy_above_hull_meV_per_atom": 19, "band_gap_eV": 0.0, "states_at_fermi_level_per_eV_per_atom": 1.13, "unenhanced_sommerfeld_coefficient_mJ_per_K2_per_mol_of_atoms": 2.66, "density_g_per_cm3": 9.96, "volume_Å3_per_atom": 29.33, "magnetic_order_without_4f_moments": "none", "formation_energy_with_spin_orbit_eV_per_atom": -0.479, "band_gap_with_spin_orbit_eV": 0.0, "states_at_fermi_level_with_spin_orbit_per_eV_per_atom": 1.07, "dimensions_of_bonding": 3, "is_polar": false, "nearest_neighbours_Å": {"Tb–Tl": 3.15}, "neighbours": {"Tb1": "6 Tl at 3.21 Å and 8 Tb (2 at 3.35 and 6 at 3.89 Å)", "Tb2": "5 Tl (2 at 3.15, 1 at 3.24 and 2 at 3.66 Å) and 10 Tb (2 at 3.69, 4 at 3.89 and 4 at 3.97 Å)", "Tl": "9 Tb (7 at 3.15 to 3.24 and 2 at 3.66 Å) and 2 Tl at 3.78 Å"}, "lowest_mixture_of_other_formulas": [{"formula": "Tb3Tl2", "space_group": "I4/mcm", "share_of_atoms": 0.938, "formation_energy_eV_per_atom": -0.487, "structure_is_by_analogy": true}, {"formula": "Tb", "share_of_atoms": 0.062}], "energy_above_that_mixture_meV_per_atom": 19}, "measured": ["Measured at an unlisted temperature: a = 8.978 Å and c = 6.596 Å (Franceschi and Palenzona, Journal of the Less-Common Metals 18, 93, 1969; COD 1527378). The relaxed volume is 1.9% larger. In the measured cell, the relaxed fractional coordinates put every atom within 0.03 Å of its measured place.", "Measured: volume 28.78 Å³/atom (diffraction)."], "structure": {"cell": {"a": 8.998, "c": 6.693}, "sites": [["Tb", "4d", "1/3", "2/3", 0], ["Tb", "6g", 0.2367, 0, 0.25], ["Tl", "6g", 0.5972, 0, 0.25]], "relaxed_in": "r²SCAN", "before_relaxation": {"source": "a measured one from the Crystallography Open Database", "space_group": "P6_3/mcm", "cell": {"a": 8.978, "c": 6.596}, "sites": [["Tb", "4d", "1/3", "2/3", 0], ["Tb", "6g", 0.24, 0, 0.25], ["Tl", "6g", 0.6, 0, 0.25]]}}, "notes_on_the_results": {"notes": ["The formation energy is relative to hcp Tb (with weak ferromagnetic 5d moments in r²SCAN; another order or stacking of that metal may lie slightly lower) and hcp Tl.", "Another structure of this formula, one from the Materials Project in space group I4/mcm, lies 14 meV per atom below the crystal. That structure has a formation energy of −0.451 eV per atom and 28.5 Å³ per atom, and is listed with 16 atoms in its primitive cell. On its own mesh of k-points, that structure's gap is zero in r²SCAN.", "The relaxed crystal is itself among the listed phases, one from the Materials Project, and the Materials Project or the COD lists a sample in its space group.", "Formation energies here have false steps from one lanthanide to the next. The energy above the hull mostly cancels these steps. These calculations overstate the lanthanides' contraction. In our r²SCAN tests against measured cells, insulators' volumes were typically 2% too large with Pr or Nd and 1 to 2% too small with Dy to Tm, against 0.5% too large with Y, La or Lu.", "No lower state came from starting with parallel or opposed spins.", "Its lanthanide's own metal may have a lower magnetic order or stacking than we have counted, which could raise the energy above the hull slightly.", "In r²SCAN the crystal came out without moments, but a metal with much Tb can have a lower state with weak 5d moments, as the element has. Its formation energy, and any height above the hull, would then be slightly too high."]}, "run_times": {"relaxation_and_ground_state": ["The learned potential PET-OMat, first guess at the structure, which DFT may not use (16 atoms): 16 s on 4 vCPUs (AMD EPYC).", "Our DFT code, r²SCAN single point, 3 runs (16 atoms): from 17 s (6×6×6 k-mesh, light settings) to 62 s (150 k-points, light settings) on 4 vCPUs (AMD EPYC), summing to 1.9 min.", "Our DFT code, r²SCAN single point, 15 runs: from 16 s (16 atoms, 288 k-points) to 1.8 min (32 atoms, 108 k-points, spin-polarised, light settings) on 16 vCPUs (AMD EPYC), summing to 13 min.", "Our DFT code, r²SCAN relaxation (16 atoms, 96 k-points, 5 steps): 14 s on 16 vCPUs (AMD EPYC).", "Our DFT code, r²SCAN single point with band energies (16 atoms, 150 k-points, bands at 68 k-points): 18 s on 16 vCPUs (AMD EPYC)."]}}